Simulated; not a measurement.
{"formula": "ScPd14Ga", "space_group": "P4/mmm", "property": "plasma frequency and Fermi velocity", "method": {"name": "r²SCAN", "program": "The DFT code and BoltzTraP2 26.3.1", "known_error": "In our tests on 28 metals, its plasma frequencies missed the measured ones by 13% in the median and were mostly too high, most of all in the magnets Fe and FeSn, at 1.7 and 2.6 times the measured."}, "notes": ["BoltzTraP2 interpolated the bands from 3672 irreducible k-points. The sums over the Fermi surface are at 300 K, without spin–orbit coupling. The plasma frequency is Drude's, unscreened. All electrons are taken to have one mean free path λ, which isn't calculated. Correlations that make electrons heavier are left out."], "values": {"plasma_frequency_eV": 4.1, "rms_fermi_velocity_1e5_m_per_s": 3.29, "resistivity_times_mean_free_path_1e-16_ohm_m2": 11.3, "lowest_plasma_frequency_eV": 3.69, "highest_plasma_frequency_eV": 4.29, "resistivity_times_mean_free_path_along_best_axis_1e-16_ohm_m2": 10.6, "resistivity_times_mean_free_path_along_worst_axis_1e-16_ohm_m2": 13.2}, "structure": {"cell": {"a": 5.556, "c": 7.796}, "sites": [["Sc", "1a", 0, 0, 0], ["Pd", "1b", 0, 0, 0.5], ["Pd", "1d", 0.5, 0.5, 0.5], ["Pd", "2e", 0, 0.5, 0.5], ["Pd", "2f", 0, 0.5, 0], ["Pd", "8r", 0.2517, 0.2517, 0.2463], ["Ga", "1c", 0.5, 0.5, 0]], "relaxed_in": "r²SCAN", "starting_structure": "a calculated one from the Alexandria database"}, "ground_state": {"method": "r²SCAN", "program": "dft", "energy_above_hull_meV_per_atom": 28, "magnetic_order": "none"}, "notes_on_the_results": {"notes": ["The plasma frequency is 4.29 eV in the ab plane and 3.69 along c, with a root mean square of 4.10. On their own k-mesh, these sums have 0.89 states per eV and atom at the Fermi level.", "The resistivity times λ is 10.6 × 10⁻¹⁶ Ω m² in the ab plane and 13.2 along c, with a harmonic mean of 11.3."]}, "run_times": {"this_property": ["r²SCAN single point with band energies, 20 runs (16 atoms, 245 k-points): from 7 s (bands at 40 k-points) to 2.1 min (bands at 525 k-points) on 16 vCPUs, summing to 16 min.", "BoltzTraP2, band interpolation and Boltzmann transport, 5 runs (16 atoms, 15 bands): from 7 s (40 irreducible k-points) to 23 s (1,404 irreducible k-points) on 4 vCPUs (Intel Xeon), summing to 59 s.", "BoltzTraP2, band interpolation and Boltzmann transport (16 atoms, 15 bands, 3,672 irreducible k-points): 84 s on 32 vCPUs (AMD EPYC).", "Together these used 5.1 vCPU-hours."]}}